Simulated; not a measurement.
{"material": "amorphous SiO₂/largely crystalline HfO₂ with an oxide layer of 50% Gd and 50% Ti", "family": "dipole layers between amorphous silica and largely crystalline hafnia", "design": {"dopant": "Gd", "codopant": "Ti", "share": 50}, "added_cations_1e14_per_cm2": {"Gd": 3.63, "Ti": 3.63}, "method": "Learned potentials made this structure. NEP89 quenched the two films, and PET-MAD relaxed them, and then, with every mass set to 25 u, melted the middle of the stack at 5000 K, held it at 3200 K for 4.5 ps, cooled it to 1400 K in 9 ps and then to 100 K, and relaxed it. r²SCAN in VASP at 420 eV (PAW, Γ point, dipole correction) then relaxed it for up to 12 steps, towards 0.12 eV/Å. Atoms tagged 0 stayed where the potentials put them, and those tagged 2 moved as one body. A threshold shift is the vacuum step of a blank, which is the same stack with a layer of HfO₂, less this stack's. The learned potential is poor for open 4f shells, so it melted Y in place of Gd, and only the DFT relaxation tells the two apart. There Gd is trivalent, with its 4f electrons held in the core, so their levels are left out of the gap. Our DFT code has no PAW file of Eu, Gd or Yb with 4f in the core, so VASP calculated these cells. The undoped ones are our DFT code's.", "check_against_measurements": "This method missed its check: for six elements, differences between mean shifts were 0.32 V off, where 0.25 was allowed and predicting no change gives 0.44. That supports a large change's direction, and not its size. The other quantities are unchecked. Measured with Gd alone, in other stacks: about −0.35 V from a cap of unknown dose, though +0.11 V without the gate's silicon overlayer (Caraveo-Frescas et al., Applied Physics Letters, 2012). Measured with Ti alone, in other stacks: about +0.25 V for 1 nm of its oxide (Maeng et al., Applied Physics Letters 96, 082905, 2010).", "limits": "There is no silicon channel, gate metal or fixed charge, and the layer was put at the interface by hand. The potentials have no explicit long-range electrostatics. PET-MAD's energies favour large dipoles more than r²SCAN's do, so it probably exaggerates differences between layers. The slab's free faces can set its gap. The melt's height is fixed by an assumed volume for each oxide, which the added thickness mostly repeats.", "note": "This is one small glass. Its step scatters from glass to glass by 0.6 to 1.2 V, depending on the layer, so only the mean of many is a prediction. A state's shares are of its weight inside VASP's PAW spheres, and another division would give other shares.", "zero_of_the_shifts": "The blank only adds HfO₂ to HfO₂, which should shift nothing, yet its vacuum step lies 0.26 ± 0.05 V from that of the stack with no layer, for an unknown cause. So the zero of these shifts is unsure by about that much, and those from the blank were mostly more negative than the measured ones.", "threshold_shift_of_all_cells_V": {"mean": -0.309, "standard_error": 0.072, "cells": 126, "mean_from_the_stack_with_no_layer": -0.04}, "r2SCAN": {"vacuum_step_hafnia_less_silica_eV": -0.48, "slab_gap_eV": 3.369, "highest_filled_state_shares": {"O": 0.93, "Si": 0.0, "Hf": 0.07, "Gd": 0.0, "Ti": 0.0}, "lowest_empty_state_shares": {"O": 0.1, "Si": 0.01, "Hf": 0.01, "Gd": 0.02, "Ti": 0.86}, "threshold_shift_V": -1.519, "largest_force_left_eV_per_angstrom": 0.177, "dopants": {"Gd": {"effective_coordination_number": 5.16, "oxygen_bond_angstrom": 2.261, "share_of_its_oxygens_on_Si": 0.12, "share_of_its_oxygens_on_Hf": 0.5}, "Ti": {"effective_coordination_number": 4.54, "oxygen_bond_angstrom": 1.893, "share_of_its_oxygens_on_Si": 0.28, "share_of_its_oxygens_on_Hf": 0.44}}, "Si_O_Si_bridges": 45, "oxygens_on_one_Si": 6, "O_O_bonds": 0}, "HSE06_on_that_structure": {"slab_gap_eV": 4.561}, "structure_from_the_learned_potentials": {"cell_angstrom": [10.5, 10.5, 29.0], "elements": "O O O O Si O O Si O O O Si O O Si O O Si O O O O O O O O O O Si O Si O Si O O Si O Si O O O O Si O Si O O Si O O Si Si Si O O Si O O O O O Si Si O Si Si O Si Si Si O O O O O O O O O O O Hf Hf O Hf Hf O O O O O O O O O O O O O Hf O Hf O Hf O O O Hf O O O O Hf O O O O O Hf O Hf O Hf Hf Hf Hf Hf Hf Hf Hf O O O Hf Hf O O Hf O O O Hf O Hf Gd Gd O Gd O O Ti Ti O Ti O O O O Ti O O O O Gd O O", "tags": "1011110101001111001100110100100110001000100101010101011100000001010010011121111122212121112221212222221212111222111122121121111121221222222211121111111111111111111111", "positions_angstrom": [[1.355, 1.848, 9.914], [8.316, 8.392, 5.357], [4.461, 2.417, 14.245], [6.446, 1.04, 13.143], [2.548, 1.606, 11.036], [6.473, 0.339, 16.392], [6.318, 6.711, 5.179], [4.374, 3.918, 13.668], [1.421, 1.264, 5.433], [6.387, 0.632, 10.386], [6.534, 1.057, 5.858], [5.37, 5.598, 5.871], [4.608, 9.27, 10.248], [4.349, 5.103, 9.542], [8.774, 8.822, 11.323], [0.012, 3.111, 12.377], [9.181, 1.003, 5.499], [1.27, 0.757, 8.73], [8.139, 10.035, 12.163], [8.213, 2.12, 11.516], [0.269, 9.429, 5.634], [5.67, 9.144, 5.666], [8.324, 7.439, 12.074], [3.309, 7.432, 9.017], [2.613, 5.385, 7.474], [6.628, 5.734, 10.751], [7.86, 4.992, 8.035], [8.038, 2.604, 7.216], [5.056, 5.43, 10.983], [3.978, 0.631, 5.634], [2.709, 4.539, 6.09], [9.096, 6.197, 9.967], [3.709, 7.961, 10.499], [3.137, 3.019, 6.387], [5.168, 0.045, 7.931], [8.206, 8.943, 8.258], [1.238, 9.8, 9.434], [0.126, 0.5, 6.016], [1.202, 4.577, 5.497], [2.591, 0.856, 7.803], [2.646, 2.746, 12.112], [9.595, 8.329, 7.679], [6.825, 8.054, 5.94], [4.44, 6.869, 11.431], [2.78, 1.459, 6.302], [3.892, 1.256, 10.163], [8.992, 4.563, 5.695], [8.119, 6.025, 11.266], [10.44, 6.802, 5.705], [4.874, 4.324, 12.154], [10.389, 5.257, 6.178], [1.317, 9.43, 10.998], [3.793, 6.082, 8.314], [10.359, 8.99, 11.475], [9.464, 3.683, 9.881], [7.237, 0.866, 11.767], [3.939, 5.173, 5.202], [8.042, 10.459, 7.692], [7.034, 8.044, 7.569], [0.086, 0.824, 7.629], [4.993, 6.322, 7.271], [9.786, 8.22, 6.064], [7.77, 4.099, 6.685], [8.178, 8.896, 9.844], [9.235, 4.966, 8.904], [5.012, 0.204, 9.597], [6.305, 4.276, 6.027], [5.329, 0.082, 6.308], [9.222, 3.378, 11.476], [7.97, 1.132, 6.58], [10.423, 5.112, 7.812], [2.323, 8.222, 11.284], [9.764, 3.635, 20.208], [6.546, 8.445, 14.498], [5.688, 7.112, 23.767], [2.402, 5.6, 19.181], [4.4, 3.46, 20.201], [7.504, 8.634, 16.876], [6.891, 0.198, 19.2], [7.596, 5.577, 16.767], [8.451, 1.861, 22.005], [1.731, 8.858, 23.393], [4.317, 0.109, 22.294], [4.449, 0.09, 20.15], [9.565, 3.611, 22.294], [8.652, 7.19, 17.97], [5.729, 5.356, 21.811], [4.659, 9.08, 18.019], [6.828, 2.805, 15.467], [10.093, 7.107, 19.964], [8.13, 7.107, 23.819], [2.878, 0.108, 23.818], [3.202, 5.359, 22.006], [9.941, 5.472, 17.922], [0.438, 7.111, 23.765], [1.38, 3.241, 18.794], [5.688, 3.608, 23.769], [0.48, 8.857, 21.808], [2.879, 3.608, 23.821], [1.73, 5.358, 23.393], [8.13, 0.108, 23.817], [6.983, 8.858, 23.395], [2.79, 7.69, 14.321], [1.731, 1.856, 23.393], [0.328, 3.329, 15.255], [0.479, 5.359, 21.807], [1.538, 0.392, 19.389], [0.417, 9.052, 19.678], [4.478, 7.32, 19.996], [3.202, 1.86, 22.005], [8.453, 8.858, 22.004], [8.45, 5.36, 22.003], [3.591, 6.162, 15.261], [9.052, 0.188, 15.689], [4.221, 4.901, 17.254], [0.495, 9.029, 14.445], [8.129, 3.61, 23.821], [5.729, 1.85, 21.811], [3.507, 7.132, 18.23], [0.478, 1.85, 21.809], [3.295, 3.764, 18.643], [9.677, 0.098, 20.251], [6.981, 1.857, 23.395], [5.852, 8.847, 19.721], [3.124, 10.447, 18.239], [0.44, 5.196, 19.594], [0.084, 1.848, 19.643], [6.175, 4.242, 16.66], [4.316, 3.61, 22.297], [5.594, 1.8, 19.595], [2.879, 7.108, 23.819], [5.73, 8.856, 21.811], [2.138, 8.507, 18.698], [9.567, 0.11, 22.292], [6.982, 5.358, 23.395], [3.202, 8.859, 22.004], [0.438, 3.61, 23.763], [4.317, 7.11, 22.294], [5.689, 0.11, 23.767], [0.438, 0.109, 23.765], [9.616, 9.047, 18.157], [8.159, 0.044, 17.546], [7.28, 7.569, 19.332], [9.567, 7.109, 22.292], [0.357, 1.264, 16.047], [8.689, 8.826, 14.748], [8.556, 4.737, 12.141], [2.591, 9.982, 14.265], [9.674, 7.28, 16.023], [2.162, 0.033, 16.505], [0.95, 7.372, 15.131], [5.739, 8.962, 15.936], [2.047, 0.172, 11.801], [1.362, 3.114, 13.625], [3.961, 1.823, 18.195], [4.75, 7.305, 16.411], [6.361, 3.091, 18.281], [2.098, 6.557, 16.556], [5.862, 1.339, 14.835], [1.546, 1.428, 14.16], [9.595, 1.526, 17.926], [0.428, 5.962, 14.25], [5.21, 4.904, 14.719], [9.587, 5.022, 15.768], [2.852, 4.467, 14.049], [4.607, 10.225, 15.004]]}, "structure_after_r2SCAN": {"cell_angstrom": [10.5, 10.5, 29.0], "elements": "O O O O Si O O Si O O O Si O O Si O O Si O O O O O O O O O O Si O Si O Si O O Si O Si O O O O Si O Si O O Si O O Si Si Si O O Si O O O O O Si Si O Si Si O Si Si Si O O O O O O O O O O O Hf Hf O Hf Hf O O O O O O O O O O O O O Hf O Hf O Hf O O O Hf O O O O Hf O O O O O Hf O Hf O Hf Hf Hf Hf Hf Hf Hf Hf O O O Hf Hf O O Hf O O O Hf O Hf Gd Gd O Gd O O Ti Ti O Ti O O O O Ti O O O O Gd O O", "tags": "1011110101001111001100110100100110001000100101010101011100000001010010011121111122212121112221212222221212111222111122121121111121221222222211121111111111111111111111", "positions_angstrom": [[1.336, 1.882, 9.877], [8.316, 8.392, 5.357], [4.282, 2.683, 14.283], [6.283, 1.218, 13.032], [2.531, 1.679, 11.0], [6.155, 0.637, 16.309], [6.318, 6.711, 5.179], [4.239, 4.127, 13.567], [1.421, 1.264, 5.433], [6.367, 0.662, 10.331], [6.534, 1.057, 5.858], [5.37, 5.598, 5.871], [4.525, 9.326, 10.239], [4.336, 5.113, 9.525], [8.716, 8.878, 11.329], [-0.015, 3.277, 12.248], [9.181, 1.003, 5.499], [1.27, 0.757, 8.73], [8.008, 10.061, 12.171], [8.221, 2.101, 11.508], [0.269, 9.429, 5.634], [5.67, 9.144, 5.666], [8.286, 7.482, 12.059], [3.3, 7.448, 8.984], [2.613, 5.385, 7.474], [6.594, 5.863, 10.679], [7.86, 4.992, 8.035], [8.038, 2.604, 7.216], [5.041, 5.505, 10.941], [3.978, 0.631, 5.634], [2.709, 4.539, 6.09], [9.105, 6.2, 9.968], [3.649, 8.0, 10.469], [3.137, 3.019, 6.387], [5.168, 0.045, 7.931], [8.206, 8.943, 8.258], [1.202, 9.805, 9.416], [0.126, 0.5, 6.016], [1.202, 4.577, 5.497], [2.591, 0.856, 7.803], [2.649, 2.83, 12.058], [9.595, 8.329, 7.679], [6.825, 8.054, 5.94], [4.391, 6.921, 11.402], [2.78, 1.459, 6.302], [3.877, 1.317, 10.129], [8.992, 4.563, 5.695], [8.083, 6.076, 11.239], [10.44, 6.802, 5.705], [4.861, 4.38, 12.078], [10.389, 5.257, 6.178], [1.268, 9.469, 10.985], [3.793, 6.082, 8.314], [10.292, 9.108, 11.475], [9.391, 3.668, 9.842], [7.153, 0.924, 11.737], [3.939, 5.173, 5.202], [8.042, 10.459, 7.692], [7.034, 8.044, 7.569], [0.086, 0.824, 7.629], [4.993, 6.322, 7.271], [9.786, 8.22, 6.064], [7.77, 4.099, 6.685], [8.158, 8.917, 9.839], [9.235, 4.966, 8.904], [4.978, 0.24, 9.578], [6.305, 4.276, 6.027], [5.329, 0.082, 6.308], [9.136, 3.414, 11.434], [7.97, 1.132, 6.58], [10.423, 5.112, 7.812], [2.247, 8.236, 11.233], [9.37, 3.955, 19.94], [6.223, 8.622, 14.312], [5.261, 7.436, 23.486], [2.067, 5.89, 18.913], [3.998, 3.771, 19.931], [7.221, 8.923, 16.652], [6.512, 0.501, 18.994], [7.276, 5.881, 16.638], [8.024, 2.184, 21.724], [1.304, 9.181, 23.113], [3.89, 0.433, 22.013], [4.052, 0.408, 19.895], [9.138, 3.934, 22.013], [8.36, 7.446, 17.759], [5.302, 5.679, 21.53], [4.31, 9.383, 17.796], [6.713, 3.126, 15.313], [9.712, 7.41, 19.656], [7.703, 7.43, 23.539], [2.451, 0.432, 23.537], [2.775, 5.683, 21.725], [9.645, 5.724, 17.679], [0.01, 7.434, 23.485], [1.026, 3.544, 18.614], [5.261, 3.932, 23.488], [0.054, 9.18, 21.528], [2.452, 3.932, 23.54], [1.303, 5.682, 23.112], [7.703, 0.432, 23.537], [6.556, 9.181, 23.114], [2.502, 7.871, 14.125], [1.304, 2.18, 23.113], [0.206, 3.574, 15.111], [0.052, 5.683, 21.526], [1.131, 0.706, 19.114], [0.048, 9.374, 19.426], [4.114, 7.632, 19.755], [2.774, 2.184, 21.724], [8.026, 9.182, 21.724], [8.023, 5.683, 21.723], [3.335, 6.383, 15.103], [8.659, 0.482, 15.498], [3.901, 5.114, 16.955], [0.23, 9.306, 14.375], [7.702, 3.934, 23.54], [5.302, 2.174, 21.531], [3.137, 7.451, 18.033], [0.051, 2.173, 21.529], [2.929, 4.052, 18.361], [9.274, 0.407, 19.97], [6.554, 2.18, 23.115], [5.499, 9.165, 19.479], [2.79, 10.75, 18.085], [0.105, 5.477, 19.352], [-0.307, 2.171, 19.4], [5.909, 4.523, 16.476], [3.889, 3.933, 22.017], [5.218, 2.118, 19.356], [2.452, 7.432, 23.538], [5.302, 9.18, 21.53], [1.79, 8.817, 18.508], [9.14, 0.433, 22.011], [6.555, 5.682, 23.115], [2.774, 9.182, 21.723], [0.011, 3.934, 23.482], [3.89, 7.434, 22.014], [5.262, 0.433, 23.486], [0.011, 0.432, 23.485], [9.324, 9.345, 17.87], [7.861, 0.323, 17.407], [6.945, 7.937, 19.06], [9.14, 7.433, 22.011], [0.059, 1.443, 15.844], [8.381, 9.06, 14.584], [8.409, 4.742, 12.097], [2.406, 10.178, 14.16], [9.371, 7.485, 15.831], [1.916, 0.272, 16.323], [0.67, 7.593, 14.926], [5.454, 9.199, 15.775], [2.022, 0.228, 11.742], [1.26, 3.305, 13.539], [3.618, 2.121, 17.948], [4.427, 7.57, 16.247], [6.031, 3.393, 18.088], [1.799, 6.795, 16.34], [5.731, 1.599, 14.754], [1.308, 1.591, 13.987], [9.231, 1.842, 17.688], [0.104, 6.199, 14.009], [5.028, 5.208, 14.552], [9.27, 5.221, 15.524], [2.708, 4.702, 13.856], [4.434, 10.497, 14.803]]}, "run_times": ["melt and quench of 2 cells with the learned potential PET-MAD, 64 runs (166 atoms): 3,699 to 5,642 s each on 4 vCPUs (AMD EPYC).", "r²SCAN relaxation in VASP, 128 runs (166 atoms): 1,316 to 18,866 s each on 16 vCPUs (AMD EPYC, Intel Xeon).", "HSE06 single point in VASP, 4 runs (166 atoms): 1,279 to 2,992 s each on 16 vCPUs (AMD EPYC, Intel Xeon)."]}